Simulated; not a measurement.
{"formula": "KPO2F2", "space_group": "Pnma", "property": "band gap under pressure", "method": {"name": "r²SCAN, from cells of slightly less and more volume with the shape and atoms relaxed, at 0 K", "program": "dft", "known_error": "In our tests of r²SCAN on nine mostly stiff crystals without moments, the gap's dE/d ln V was on average 1.0 eV from the measured one and its dE/dP 7 meV per GPa, though a soft crystal's error per GPa can be many times that."}, "notes": ["The remaining notes are on the crystal's structure and ground state.", "The gap in r²SCAN is typically 20 to 30% too narrow, by our tests."], "structure": {"cell": {"a": 7.803, "b": 6.218, "c": 7.624}, "sites": [["K", "4c", 0.145, 0.25, 0.1396], ["P", "4c", 0.1012, 0.25, 0.6902], ["O", "8d", 0.1039, 0.0419, 0.7834], ["F", "4c", 0.2492, 0.25, 0.5501], ["F", "4c", 0.4479, 0.25, 0.9442]], "relaxed_in": "r²SCAN", "starting_structure": "a measured one from the Crystallography Open Database"}, "values": {"gap_slope_with_pressure_meV_per_GPa": 156, "gap_slope_with_log_volume_eV": -2.68, "least_direct_gap_slope_with_log_volume_eV": -2.45, "hydrostatic_bulk_modulus_GPa": 17.2}, "ground_state": {"method": "r²SCAN", "program": "dft", "energy_above_hull_meV_per_atom": 4, "band_gap_eV": 6.23, "magnetic_order": "none"}, "notes_on_the_results": {"notes": ["With 2% less and more volume (steps of 0.02 in ln V), and the shape and atoms relaxed, the pressure changes by +0.35 and −0.34 GPa, which is a bulk modulus of 17.2 GPa. Each 1% of volume changes a by 0.83%, b by −0.16% and c by 0.33%.", "The r²SCAN gap changes by +54 meV when squeezed and by −53 meV when stretched, so dE/d ln V is −2.68 eV and dE/dP is 155.6 meV per GPa.", "The least direct gap changes by +48 meV when squeezed and by −50 meV when stretched, so its dE/d ln V is −2.45 eV and its dE/dP is 142.4 meV per GPa."]}, "run_times": {"this_property": ["r²SCAN relaxation in a fixed cell, 8 runs (24 atoms, 120 k-points): from 12 s (1 step) to 33 s (6 steps) on 16 vCPUs (AMD EPYC), summing to 3.0 min.", "r²SCAN single point with band energies, 3 runs (24 atoms): from 11 s to 15 s (both of those: 36 k-points, bands at 47 k-points) on 16 vCPUs (AMD EPYC), summing to 37 s.", "Together these used 58 vCPU-minutes."]}}